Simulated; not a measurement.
{"formula": "Hf2Pd2Ag2InAl", "space_group": "P-4m2", "property": "electric field gradients and quadrupole couplings", "method": {"name": "r²SCAN", "program": "our DFT code", "known_error": "In our tests on 74 crystals, 83 quadrupole couplings of various elements lay typically 10% from the measured ones, and within 25% four times in five, though small ones can be far off."}, "notes": ["The gradients are for atoms at rest. Vzz is the tensor's principal value of largest size. A coupling is the size of eQVzz/h, for the isotope's tabulated quadrupole moment Q (Stone, IAEA, INDC(NDS)-0833, 2021). A site's number counts its element's sites in the structure's order.", "Spin–orbit coupling is left out, which can move the gradients at and beside Hf and In. In our tests it moved some heavy elements' by next to nothing, and Bi's in Bi₂Se₃ by over half.", "The gradient at Pd is what is left of large parts that cancel. In our repeats of gradients over 0.3 × 10²¹ V/m² that passed our other checks, our DFT code's and VASP's sizes differed by over a quarter at 3 of 36 sites of Pd and 12 of 55 of Pt."], "caution": "Some of these results are doubtful; see the notes after them.", "values": {"sites": {"Hf1": {"Vzz_1e21_V_per_m2": -2.91, "asymmetry": 0.0, "isotope": "177Hf", "quadrupole_coupling_size_MHz": 237, "highest_NQR_line_MHz": 50.8}, "Hf2": {"Vzz_1e21_V_per_m2": 7.98, "asymmetry": 0.0, "isotope": "177Hf", "quadrupole_coupling_size_MHz": 651, "highest_NQR_line_MHz": 139}, "Pd": {"Vzz_1e21_V_per_m2": 2.76, "asymmetry": 0.71, "isotope": "105Pd", "quadrupole_coupling_size_MHz": 44.1, "highest_NQR_line_MHz": 12.2}, "Ag": {"Vzz_1e21_V_per_m2": -1.43, "asymmetry": 0.98}, "In": {"Vzz_1e21_V_per_m2": 1.97, "asymmetry": 0.0, "isotope": "115In", "quadrupole_coupling_size_MHz": 36.9, "highest_NQR_line_MHz": 6.14}, "Al": {"Vzz_1e21_V_per_m2": 0.43, "asymmetry": 0.0, "Vzz_axis": "along c", "isotope": "27Al", "quadrupole_coupling_size_MHz": 1.52, "highest_NQR_line_MHz": 0.457}}}, "structure": {"cell": {"a": 4.584, "c": 6.678}, "sites": [["Hf", "1a", 0, 0, 0], ["Hf", "1c", 0.5, 0.5, 0.5], ["Pd", "2g", 0, 0.5, 0.2675], ["Ag", "2g", 0, 0.5, 0.7395], ["In", "1b", 0.5, 0.5, 0], ["Al", "1d", 0, 0, 0.5]], "relaxed_in": "r²SCAN", "starting_structure": "a calculated one from the Open Quantum Materials Database"}, "ground_state": {"method": "r²SCAN", "program": "our DFT code", "energy_above_hull_meV_per_atom": 73, "magnetic_order": "none"}, "notes_on_the_results": {"notes": ["By Löwdin's projections, Al's p orbital along the axis of Vzz holds 0.90 electrons, and the two across it 0.91 each on average. These counts move charge from anions to cations, so they compare only between sites with like neighbours, and to about 0.03 electron. In our tests an imbalance of under 0.2 electron followed the gradient poorly.", "At Hf1, Hf2, Pd, Ag and In, a coarser mesh of k-points may change the gradient by up to a quarter, or by 0.04 × 10²¹ V/m² where it is small.", "Where the asymmetry is near 1, Vzz's sign and axis say little."]}, "run_times": {"this_property": ["Our DFT code, r²SCAN single point with electric field gradients (8 atoms, 2,704 k-points): 25 s on 16 vCPUs (AMD EPYC).", "Our DFT code, r²SCAN single point with electric field gradients (8 atoms, 1,372 k-points): 70 s on 4 vCPUs (Intel Xeon).", "Our DFT code, r²SCAN single point (8 atoms, 640 k-points): 46 s on 4 vCPUs (AMD EPYC).", "Together these used 14 vCPU-minutes."]}}